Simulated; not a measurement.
{"material": "amorphous Co₇₇Ta₁₅Cr₈", "nominal_atomic_percent": {"Co": 77.0, "Cr": 8.0, "Ta": 15.0}, "how_its_cells_were_made": "The learned potential PET-OMat-S 1.0 cooled 4 melts of about 100 atoms (starting temperature 1800 to 2000 K) at 14 to 47 K/ps, with its pressure corrected to DFT's, to 45% of their starting temperature, and then to 300 K in a few ps. VASP, in r²SCAN at one k-point, with collinear spin from a ferromagnetic start, then relaxed each glass's atoms and volume at 0 K. So fast a quench leaves more disorder than a real glass has, and the composition may really crystallise or unmix.", "cell": "Number 4 of 4. One cell's values scatter about the glass's.", "atoms_in_the_cell": {"Co": 77, "Cr": 8, "Ta": 15}, "structure": {"method": "A learned potential's quench, relaxed in r²SCAN by VASP.", "cubic_cell_side_angstrom": 10.66, "positions_angstrom": {"Co": [[6.52, 5.68, 3.56], [1.41, 3.21, 8.29], [7.47, 4.13, 7.16], [6.97, 2.75, 9.65], [6.96, 6.39, 6.01], [3.35, 0.51, 4.95], [4.63, 3.37, 9.8], [3.41, 0.51, 2.26], [3.29, 10.34, 8.73], [0.95, 5.06, 7.08], [4.26, 2.75, 1.57], [9.74, 8.51, 1.87], [2.41, 6.74, 6.92], [0.81, 8.13, 0.18], [3.03, 7.51, 0.8], [2.91, 2.46, 3.66], [5.18, 1.63, 3.48], [6.26, 7.98, 4.04], [7.52, 0.0, 5.6], [1.9, 0.15, 6.88], [1.89, 7.31, 4.73], [1.12, 10.05, 2.34], [6.01, 1.23, 0.98], [9.81, 0.08, 8.36], [5.46, 10.2, 4.43], [5.58, 2.83, 7.65], [10.28, 6.57, 5.76], [7.46, 9.88, 7.88], [1.35, 1.08, 9.26], [8.55, 4.31, 9.92], [9.74, 3.68, 7.42], [7.46, 1.0, 3.4], [7.04, 7.62, 8.22], [5.12, 9.07, 8.51], [8.08, 9.37, 3.64], [8.08, 10.2, 1.34], [0.98, 9.44, 8.87], [1.35, 5.83, 0.86], [2.94, 8.08, 9.09], [3.54, 8.9, 6.03], [6.87, 3.25, 2.9], [3.71, 5.08, 0.97], [5.64, 0.79, 9.26], [2.16, 10.06, 0.28], [4.38, 2.66, 5.53], [1.31, 7.81, 2.51], [10.3, 8.54, 4.21], [8.02, 0.55, 9.89], [5.52, 4.62, 5.8], [8.55, 6.91, 3.88], [6.05, 5.08, 8.69], [4.96, 6.8, 2.16], [4.45, 6.67, 4.76], [0.2, 3.82, 5.2], [10.01, 2.35, 9.61], [6.68, 2.41, 5.33], [9.71, 0.29, 2.95], [0.6, 7.08, 8.67], [0.07, 1.68, 7.01], [9.67, 8.5, 7.56], [9.82, 3.05, 3.19], [3.65, 4.24, 7.44], [2.21, 2.52, 6.2], [2.81, 6.14, 2.89], [5.97, 8.69, 6.25], [5.98, 9.8, 2.23], [3.43, 1.97, 8.21], [9.95, 10.36, 5.82], [1.07, 8.6, 6.61], [7.52, 6.42, 10.19], [9.77, 6.35, 0.31], [0.24, 4.82, 9.45], [3.66, 1.14, 10.6], [9.03, 1.92, 5.16], [6.69, 9.25, 10.29], [1.64, 9.65, 4.57], [1.85, 3.98, 2.48]], "Cr": [[8.3, 8.33, 5.84], [5.15, 7.03, 10.17], [0.74, 1.75, 1.58], [10.34, 10.65, 0.28], [10.4, 4.05, 0.98], [8.47, 4.99, 2.02], [4.46, 9.42, 0.42], [4.56, 4.36, 3.36]], "Ta": [[6.15, 4.61, 0.84], [2.62, 4.82, 5.11], [8.97, 6.03, 7.97], [0.82, 1.37, 4.42], [7.34, 7.6, 1.64], [3.69, 8.75, 3.21], [5.11, 0.41, 6.82], [7.97, 1.67, 7.55], [4.74, 6.78, 7.38], [0.08, 5.73, 3.3], [2.8, 5.59, 9.32], [8.48, 2.16, 1.18], [2.17, 3.19, 0.0], [8.39, 4.5, 4.86], [9.02, 8.55, 9.88]]}}, "density": {"method": "The volume that VASP's r²SCAN gave after the learned potential's quench.", "known_error": "Against 31 measured amorphous metals it was 3% high on average, and its root-mean-square error in a change was 9%.", "g_per_cm3": 10.5}}